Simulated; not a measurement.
{"material": "amorphous Al₃O₃N", "defect": "interstitial O", "method": "These results are calculated by density functional theory, in the hybrid HSE06 unless a key names another functional. The film is modelled by 6 periodic cells, with no surface, which were chosen from 12 for a low energy and a wide gap. First the learned potential PET-MAD-S 1.6 quenched them from the melt at about 60 K/ps, with springs to keep hot anions from pairing. r²SCAN then aged each by keeping whichever of over 100 local disturbances lowered it, and r²SCAN+rVV10 relaxed it to zero stress. Plain r²SCAN then relaxed its atoms once more. Each site is a random hollow of a cell. The film only relaxes about the defect, and isn't melted or annealed with it. The search can move the defect by a bond or more, and to another place at each charge. Our plane-wave PAW DFT code relaxed each charge at fixed volume and spin, first in r²SCAN (500 eV) from distorted starts and from the neighbouring charges' structures, and then in HSE06 (450 eV) from the best of those, at the k-point (¼, ¼, ¼), with Γ too for the band edges. Spin–orbit coupling and zero-point motion are left out. Charged cells have Kumagai and Oba's correction, and vertical levels that of Gake et al., both in our own code, with the film's dielectric constants from perturbation theory in r²SCAN, at Γ in one to three of its cells.", "known_error": "In our tests, mostly on vacancies, H and main-group guests in oxides and nitrides, a site's thermodynamic level in HSE06 moved by 0.05 eV in VASP at the same structures (root mean square), by 0.2 in a cell four times as large, and by 0.2 with 60% more starts, which moved a mean of six sites by 0.1. Most hardly moved, and a few by 1 eV or more. Those starts moved HSE06's vertical levels by 0.4 eV, and formation energies in both HSE06 and r²SCAN by 0.2, apart from two sites in Si₃N₄. Where we compared them, HSE06's gaps of such cells lay from about 1.5 eV under measured ones (SiO₂ and AlN) to about 1 over (Nb₂O₅), so whether a level near an edge is in a real film's gap isn't settled.", "check_against_measurements": "We found no measured level of an identified defect in an amorphous nitride. In HSE06, eleven vertical levels in amorphous oxides were 0.9 eV from measured absorption, photoemission and detrapping energies (root mean square), which misses our bar of 0.6, though an absorption also has the attraction that these leave out. The error in a change was 1.2 eV, against 2.1 for predicting none. HSE06's thermodynamic levels in two silicate glasses failed against redox potentials in melts: under 80% of pairs were in order, and changes were worse than predicting none. A melt compensates each charge and these cells don't, and the errors follow the defect's charge, by about 1 eV for each unit.", "definitions": "A level is the Fermi level at which two relaxed charges are equal in energy, whatever barrier lies between them. A vertical level keeps the atoms of its first charge, and has no attraction between electron and hole. Each method's edges are its own highest filled and lowest empty levels of the same cell with nothing added. They can be tail states, and they and the film's own traps can lie on the miscoordinated atoms that a fast quench leaves. U is the level at which a charge gains an electron less that at which it loses one. It is given only at sites where every carrier is on or beside the defect, so its mean needn't be the difference of the mean levels. A carrier counts as spread if under about half of it lies in a sphere of 15 atoms' volume. So small a cell can't hold a shallow, hydrogen-like state. A state with no unpaired electron is spin-restricted. Each method has its own state of each charge, which is the lowest that it found, except that one with a spread carrier has to be 0.7 eV lower to count, and one with a carrier trapped elsewhere 0.5 eV. Charges that weren't tried can be lower, as the film itself can trap further carriers. A bond is any contact within 0.45 Å of the covalent radii's sum that no third atom bridges at over 80°. Formation energies have the Fermi level at the method's own valence edge, and exchange atoms with O₂ molecules. They leave out what the glass itself gained, where undoing the defect shows a gain. An atom's spin or share is that in its Voronoi cell.", "charges_tried": ["+1", "0", "−1", "−2"], "site": "2 of 6", "place_angstrom": [0.93, 7.79, 4.77], "the_host_cells_atoms_by_number_of_bonds_in_r2scan": {"Al": {"4": 33, "5": 14, "6": 1}, "N": {"4": 16}, "O": {"2": 1, "3": 46, "4": 1}}, "structure_before_relaxing_made_from_the_r2scan_host": {"lattice_angstrom": [[10.83, -0.021, -0.147], [-0.018, 10.621, 0.015], [-0.146, 0.015, 10.441]], "positions_angstrom": {"Al1": [10.69, 5.09, 6.1], "Al2": [5.33, 10.4, 3.78], "Al3": [3.83, 0.73, 1.38], "Al4": [0.95, 2.64, 6.53], "Al5": [10.08, 8.61, 6.7], "Al6": [8.13, 3.46, 7.27], "Al7": [7.91, 5.09, 4.01], "Al8": [6.47, 2.72, 2.48], "Al9": [2.58, 6.71, 5.22], "Al10": [0.28, -0.1, 8.35], "Al11": [0.52, 5.83, 0.44], "Al12": [1.4, 1.16, 0.45], "Al13": [2.4, 9.8, 6.02], "Al14": [5.52, 9.74, 6.76], "Al15": [6.26, 5.84, 8.37], "Al16": [10.57, 10.01, 4.4], "Al17": [7.61, 9.39, 5.25], "Al18": [5.13, 4.28, 5.08], "Al19": [6.81, 8.02, 2.64], "Al20": [9.78, 3.62, 1.84], "Al21": [5.9, 6.08, 0.78], "Al22": [2.0, 3.89, 9.03], "Al23": [5.61, 6.8, 5.37], "Al24": [7.56, 3.8, 10.16], "Al25": [9.07, 10.27, 0.11], "Al26": [6.55, 1.73, 5.51], "Al27": [9.34, 2.59, 4.32], "Al28": [3.84, 0.28, 8.81], "Al29": [3.45, 6.28, -0.08], "Al30": [4.07, 6.45, 3.14], "Al31": [4.03, 7.61, 7.81], "Al32": [8.48, 0.0, 2.88], "Al33": [1.47, 7.63, 7.89], "Al34": [8.14, 0.36, 7.85], "Al35": [9.42, 7.2, 4.07], "Al36": [9.36, 6.21, 8.26], "Al37": [2.45, 9.14, 3.05], "Al38": [1.61, 2.55, 3.37], "Al39": [6.6, 0.96, -0.03], "Al40": [2.16, 9.0, 0.1], "Al41": [8.26, 7.08, 0.03], "Al42": [3.68, 1.49, 5.9], "Al43": [1.11, 5.94, 3.24], "Al44": [5.14, 3.01, 8.13], "Al45": [5.31, 8.86, -0.07], "Al46": [10.78, 8.47, 1.59], "Al47": [10.2, 2.21, 9.25], "Al48": [3.98, 3.88, 2.24], "N49": [4.31, 5.56, 1.53], "N50": [4.08, 5.74, 4.91], "N51": [10.48, 0.5, 9.99], "N52": [4.77, 9.23, 8.45], "N53": [2.74, 0.24, 10.27], "N54": [6.61, 7.81, 0.82], "N55": [2.71, 8.03, 6.5], "N56": [2.49, 7.31, 3.38], "N57": [9.31, 8.7, 5.09], "N58": [7.06, 0.17, 6.4], "N59": [6.74, 4.03, 8.42], "N60": [4.36, 10.44, 5.41], "N61": [8.26, 3.55, 3.0], "N62": [5.06, 2.73, 6.18], "N63": [-0.16, 6.99, 7.38], "N64": [7.04, 9.61, 3.5], "O65": [1.22, 4.16, 7.43], "O66": [0.57, 9.86, 6.54], "O67": [10.7, 7.27, 2.91], "O68": [7.95, 6.73, 3.15], "O69": [5.43, 3.91, 3.37], "O70": [5.04, 6.16, 9.61], "O71": [2.9, 0.61, 7.28], "O72": [1.05, 7.47, 0.61], "O73": [1.55, 9.93, 4.37], "O74": [9.31, 0.78, 4.34], "O75": [8.66, 2.04, 8.21], "O76": [3.65, 3.57, 8.73], "O77": [5.44, 7.45, 3.58], "O78": [5.31, 1.39, 8.89], "O79": [1.87, 5.15, 10.28], "O80": [1.11, 5.73, 5.05], "O81": [7.54, -0.07, 9.43], "O82": [1.16, 2.73, -0.46], "O83": [10.95, 5.01, 1.82], "O84": [4.59, 2.29, 1.76], "O85": [6.26, 1.41, 3.76], "O86": [10.7, 2.56, 2.94], "O87": [9.31, 8.52, 0.47], "O88": [3.93, 10.11, 2.73], "O89": [5.23, 6.51, 7.14], "O90": [6.66, 5.3, 5.25], "O91": [7.48, 5.35, 0.52], "O92": [7.72, 6.85, 8.64], "O93": [2.14, 1.5, 2.04], "O94": [9.98, 9.72, 2.68], "O95": [10.52, 3.32, 5.43], "O96": [9.37, 5.64, 4.89], "O97": [2.41, 4.09, 3.03], "O98": [6.35, 8.34, 5.93], "O99": [9.41, 3.28, 0.08], "O100": [9.66, 6.06, 9.97], "O101": [9.35, 4.68, 7.42], "O102": [9.41, 9.77, 7.85], "O103": [1.44, 9.54, 1.67], "O104": [2.12, 2.13, 5.17], "O105": [2.76, 6.8, 8.72], "O106": [6.78, 2.63, 0.64], "O107": [5.39, 10.5, 0.67], "O108": [8.13, 0.56, 1.3], "O109": [7.92, 2.83, 5.64], "O110": [3.71, 8.1, 0.36], "O111": [0.3, 1.59, 7.77], "O112": [1.25, 9.09, 8.89], "O113": [0.93, 7.79, 4.77]}}, "gap_in_hse06_ev": 4.77, "gap_in_r2scan_ev": 3.84, "levels": [{"charges": "+1/0", "above_valence_edge_in_hse06_ev": 1.37, "below_conduction_edge_in_hse06_ev": 3.4, "above_valence_edge_in_r2scan_ev": 0.66}, {"charges": "0/−1", "above_valence_edge_in_hse06_ev": 2.67, "below_conduction_edge_in_hse06_ev": 2.1, "above_valence_edge_in_r2scan_ev": 1.74}, {"charges": "−1/−2", "above_valence_edge_in_hse06_ev": 2.15, "below_conduction_edge_in_hse06_ev": 2.62, "above_valence_edge_in_r2scan_ev": 1.49}, {"charges": "0/−2", "above_valence_edge_in_hse06_ev": 2.41, "below_conduction_edge_in_hse06_ev": 2.36, "above_valence_edge_in_r2scan_ev": 1.62}], "vertical_levels": [{"from_charge": "+1", "to_charge": "0", "above_valence_edge_in_hse06_ev": 3.16, "below_conduction_edge_in_hse06_ev": 1.61}, {"from_charge": "0", "to_charge": "+1", "above_valence_edge_in_hse06_ev": -0.36, "below_conduction_edge_in_hse06_ev": 5.12, "notes_on_hse06": ["Here it lies within the valence band."]}, {"from_charge": "−1", "to_charge": "−2", "above_valence_edge_in_hse06_ev": 4.06, "below_conduction_edge_in_hse06_ev": 0.71}], "u_by_charge_in_hse06_ev": {"0": 1.3, "−1": -0.52}, "states_in_hse06": [{"charge": "+1", "unpaired_electrons": 1, "carriers": "on or beside the defect", "lowest_of_the_charges_tried_at_fermi_levels": "below 1.37 eV", "formation_energy_in_hse06_ev": -1.72, "formation_energy_in_r2scan_ev": -1.14, "correction_included_in_hse06_ev": 0.3, "bonds_of_the_added_O": "N at 1.38, Al at 1.85, Al at 1.94 Å", "O_atoms_that_moved_over_1.2_angstrom_and_may_have_moved_the_defect": 1, "new_bonds_between_anions": ["N56–O113 at 1.38 Å"], "atoms_with_most_spin": [{"atom": "N56", "spin": 0.78, "from_the_added_atom_angstrom": 1.4, "bonds": "O at 1.38, Al at 1.94, Al at 1.97 Å"}, {"atom": "O113", "spin": 0.12}], "unpaired_electrons_tried_in_either_method": [1, 3], "starts": {"HSE06": 1, "r²SCAN": 25}, "largest_force_ev_per_angstrom": 0.016, "relaxed_positions_of_atoms_that_moved_over_0.15_angstrom": {"Al9": [2.6, 6.72, 5.41], "Al11": [0.4, 5.71, 0.49], "Al21": [5.78, 6.19, 0.61], "Al29": [2.95, 6.51, 0.23], "Al30": [4.24, 6.19, 3.12], "Al31": [4.13, 7.47, 8.06], "Al37": [2.4, 9.66, 3.09], "Al40": [2.25, 9.19, 0.09], "Al43": [1.08, 5.61, 3.28], "Al48": [3.85, 3.87, 2.07], "N49": [4.23, 5.56, 1.37], "N55": [2.77, 8.02, 6.67], "N56": [2.51, 7.85, 3.79], "O67": [10.87, 7.18, 2.98], "O69": [5.26, 4.02, 3.28], "O70": [5.15, 6.55, 9.42], "O72": [1.17, 7.28, 0.66], "O73": [1.49, 10.19, 4.47], "O79": [1.75, 5.05, 10.37], "O83": [10.79, 4.92, 1.87], "O88": [3.98, 10.3, 2.71], "O91": [7.35, 5.39, 0.45], "O105": [2.7, 6.77, 8.89], "O113": [2.52, 6.83, 2.86]}}, {"charge": "0", "unpaired_electrons": 0, "carriers": "on or beside the defect", "lowest_of_the_charges_tried_at_fermi_levels": "above 1.37 eV and below 2.41 eV", "formation_energy_in_hse06_ev": -0.35, "formation_energy_in_r2scan_ev": -0.48, "bonds_of_the_added_O": "N at 1.50, Al at 1.79, Al at 1.80 Å", "O_atoms_that_moved_over_1.2_angstrom_and_may_have_moved_the_defect": 1, "new_bonds_between_anions": ["N56–O113 at 1.50 Å"], "other_minima": [{"uncorrected_energy_over_this_in_hse06_ev": 0.61, "unpaired_electrons": 0}], "unpaired_electrons_tried_in_either_method": [0, 2], "starts": {"HSE06": 2, "r²SCAN": 27}, "largest_force_ev_per_angstrom": 0.018, "relaxed_positions_of_atoms_that_moved_over_0.15_angstrom": {"Al11": [0.41, 5.76, 0.51], "Al20": [9.69, 3.5, 1.83], "Al21": [5.79, 6.2, 0.63], "Al29": [2.97, 6.52, 0.28], "Al31": [4.13, 7.46, 8.05], "Al37": [2.44, 9.5, 3.09], "Al40": [2.21, 9.17, 0.09], "Al43": [1.04, 5.58, 3.29], "N55": [2.77, 8.01, 6.64], "N56": [2.67, 7.76, 3.68], "O70": [5.16, 6.54, 9.44], "O73": [1.54, 10.16, 4.45], "O79": [1.76, 5.08, 10.39], "O83": [10.8, 4.89, 1.84], "O88": [3.96, 10.31, 2.73], "O105": [2.71, 6.8, 8.91], "O110": [3.7, 8.23, 0.46], "O113": [2.34, 6.67, 2.71]}}, {"charge": "−1", "unpaired_electrons": 1, "carriers": "on or beside the defect", "formation_energy_in_hse06_ev": 2.32, "formation_energy_in_r2scan_ev": 1.26, "correction_included_in_hse06_ev": 0.13, "bonds_of_the_added_O": "Al at 1.76, Al at 1.86, Al at 2.05, Al at 2.23 Å", "O_atoms_that_moved_over_1.2_angstrom_and_may_have_moved_the_defect": 1, "atoms_with_most_spin": [{"atom": "N56", "spin": 0.83, "from_the_added_atom_angstrom": 2.5, "bonds": "Al at 1.85, Al at 1.92, Al at 2.04 Å"}], "other_minima": [{"uncorrected_energy_over_this_in_hse06_ev": 0.05, "unpaired_electrons": 1}], "unpaired_electrons_tried_in_either_method": [1], "starts": {"HSE06": 2, "r²SCAN": 26}, "largest_force_ev_per_angstrom": 0.016, "relaxed_positions_of_atoms_that_moved_over_0.15_angstrom": {"Al5": [10.24, 8.54, 6.56], "Al11": [0.37, 6.02, 0.99], "Al12": [1.46, 1.22, 0.32], "Al13": [2.6, 9.61, 6.25], "Al15": [6.4, 5.88, 8.27], "Al20": [9.71, 3.39, 1.87], "Al21": [5.78, 6.14, 0.64], "Al22": [1.96, 4.09, 9.11], "Al29": [2.86, 6.44, 0.46], "Al30": [3.79, 6.66, 3.07], "Al31": [4.15, 7.33, 8.12], "Al33": [1.52, 7.51, 8.12], "Al35": [9.48, 7.13, 3.85], "Al36": [9.5, 6.19, 8.42], "Al37": [2.38, 9.71, 3.11], "Al38": [1.55, 2.01, 3.47], "Al43": [1.33, 5.05, 3.34], "Al46": [10.76, 8.58, 1.46], "N50": [3.93, 5.75, 4.78], "N55": [2.81, 7.85, 6.79], "N56": [2.65, 8.09, 3.95], "N57": [9.37, 8.61, 4.99], "O66": [0.75, 9.65, 6.14], "O67": [10.47, 7.15, 2.41], "O70": [5.22, 6.5, 9.42], "O71": [2.96, 0.48, 7.35], "O72": [1.1, 7.57, 0.37], "O73": [1.34, 10.82, 4.02], "O79": [1.53, 5.13, 10.49], "O83": [10.82, 4.72, 2.05], "O86": [10.64, 2.34, 2.98], "O87": [9.31, 8.62, 0.34], "O88": [3.97, 10.37, 2.73], "O89": [5.24, 6.37, 7.05], "O93": [2.18, 1.49, 1.88], "O97": [2.42, 3.66, 3.18], "O100": [9.64, 6.1, 10.18], "O102": [9.56, 9.81, 7.64], "O104": [2.18, 2.18, 5.35], "O105": [2.74, 6.68, 9.04], "O110": [3.7, 8.17, 0.53], "O113": [2.11, 6.29, 2.36]}}, {"charge": "−2", "unpaired_electrons": 0, "lowest_of_the_charges_tried_at_fermi_levels": "above 2.41 eV", "formation_energy_in_hse06_ev": 4.47, "formation_energy_in_r2scan_ev": 2.75, "correction_included_in_hse06_ev": 0.6, "bonds_of_the_added_O": "Al at 1.76, Al at 1.86, Al at 2.00, Al at 2.21 Å", "O_atoms_that_moved_over_1.2_angstrom_and_may_have_moved_the_defect": 1, "unpaired_electrons_tried_in_either_method": [0], "starts": {"HSE06": 2, "r²SCAN": 17}, "largest_force_ev_per_angstrom": 0.01, "relaxed_positions_of_atoms_that_moved_over_0.15_angstrom": {"Al5": [10.24, 8.52, 6.52], "Al11": [0.37, 6.0, 0.96], "Al12": [1.47, 1.2, 0.3], "Al13": [2.61, 9.25, 5.67], "Al15": [6.39, 5.89, 8.25], "Al20": [9.71, 3.37, 1.86], "Al21": [5.78, 6.16, 0.63], "Al22": [1.99, 4.06, 9.1], "Al23": [5.49, 6.79, 5.27], "Al29": [2.86, 6.43, 0.46], "Al30": [3.73, 6.73, 3.07], "Al31": [4.14, 7.35, 8.11], "Al33": [1.53, 7.54, 8.08], "Al35": [9.46, 7.11, 3.84], "Al36": [9.5, 6.19, 8.4], "Al37": [2.34, 9.64, 3.05], "Al38": [1.57, 1.99, 3.45], "Al43": [1.33, 5.03, 3.29], "Al46": [10.75, 8.55, 1.44], "N50": [3.93, 5.75, 4.74], "N55": [2.81, 7.78, 6.77], "N56": [2.58, 8.19, 4.1], "N57": [9.32, 8.59, 4.98], "O66": [0.77, 9.58, 6.05], "O67": [10.44, 7.12, 2.38], "O70": [5.23, 6.53, 9.41], "O71": [3.03, 1.0, 7.53], "O72": [1.09, 7.57, 0.37], "O73": [1.33, 10.8, 3.96], "O76": [3.67, 3.78, 8.81], "O77": [5.29, 7.52, 3.53], "O79": [1.53, 5.13, 10.45], "O82": [1.18, 2.71, -0.6], "O83": [10.83, 4.7, 2.01], "O86": [10.65, 2.34, 2.98], "O87": [9.31, 8.61, 0.31], "O88": [3.94, 10.37, 2.74], "O89": [5.23, 6.37, 7.04], "O93": [2.18, 1.51, 1.86], "O97": [2.43, 3.66, 3.14], "O100": [9.63, 6.09, 10.16], "O102": [9.57, 9.8, 7.6], "O105": [2.75, 6.76, 9.07], "O110": [3.7, 8.19, 0.59], "O113": [2.1, 6.27, 2.31]}}]}